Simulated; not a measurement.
{"formula": "Ba3CaPa2N6", "space_group": "C2/m", "property": "relaxed structure and formation energy", "method": {"name": "r²SCAN", "program": "dft", "known_error": "On compounds of Pa to Cm in our tests, with or without rVV10, it missed over 50 measured formation enthalpies by 0.07 to 0.08 eV per atom and 147 volumes by 2.2% on average. Its competing phases and elements may have used any of our builds. Put on one zero, their energies agreed within 0.13 meV per atom in nine of ten, but about one magnetic run in fifty ended in another state."}, "notes": ["A learned potential took the relaxation's first steps, and DFT finished it. No distortion of lower symmetry was looked for, except any that an order of spins or orbitals brings, so the crystal may be unstable against one.", "The values with spin–orbit coupling rest on a further run, with no atom moved. All the others leave it out. With Pa to Cm we haven't tested the coupling's effect on the formation energy against measurement, and it can differ much between functionals and between programs.", "The hull is built from a list of measured and predicted phases of these elements, in the same method. Most of those were relaxed by a learned potential and then loosely by DFT, which in a few left the potential's cell as it was.", "In our tests the cohesive energies of Th to Cm missed by up to 1 eV per atom.", "A label such as Ba1 counts that element's sites, in the structure's order.", "The formation energy is relative to bcc Ba, fcc Ca, tetragonal Pa and N₂ molecules.", "Our list of phases has no other structure of this formula, so none was compared.", "Few compounds of Pa have been made, so a missing competing phase is likelier than usual.", "Protactinium has no stable isotope, so this crystal is radioactive.", "Its two gaps alone don't show whether spin–orbit coupling has inverted the bands.", "With spin–orbit coupling a gap in r²SCAN is usually too narrow, unless the bands are inverted, so it needn't be nearer the real one than the gap without."], "caution": "Some of these results are doubtful; see the notes after them.", "structure": {"cell": {"a": 16.408, "b": 3.691, "c": 7.594, "beta": 106.99}, "sites": [["Ba", "2a", 0, 0, 0], ["Ba", "4i", 0.3413, 0, 0.6688], ["Ca", "2c", 0, 0, 0.5], ["Pa", "4i", 0.3329, 0, 0.1747], ["N", "4i", 0.169, 0, 0.6242], ["N", "4i", 0.1853, 0, 0.0432], ["N", "4i", 0.4704, 0, 0.2495]], "relaxed_in": "r²SCAN", "before_relaxation": {"source": "a calculated one from the Alexandria database", "space_group": "C2/m", "cell": {"a": 16.511, "b": 3.717, "c": 7.641, "beta": 106.69}, "sites": [["Ba", "2a", 0, 0, 0], ["Ba", "4i", 0.3409, 0, 0.6662], ["Ca", "2c", 0, 0, 0.5], ["Pa", "4i", 0.3326, 0, 0.1733], ["N", "4i", 0.1692, 0, 0.6266], ["N", "4i", 0.1856, 0, 0.0417], ["N", "4i", 0.4699, 0, 0.2501]]}}, "values": {"formation_energy_eV_per_atom": -1.363, "energy_above_hull_meV_per_atom": 27, "cohesive_energy_eV_per_atom": 5.5, "band_gap_eV": 0.29, "gap_is_direct": true, "least_direct_gap_eV": 0.29, "density_g_per_cm3": 7.54, "volume_Å3_per_atom": 18.33, "magnetic_order": "none", "formation_energy_with_spin_orbit_eV_per_atom": -1.378, "band_gap_with_spin_orbit_eV": 0.15, "least_direct_gap_with_spin_orbit_eV": 0.15, "dimensions_of_bonding": 3, "is_polar": false, "nearest_neighbours_Å": {"Pa–N": 2.16, "Ca–N": 2.59, "Ba–N": 2.75}, "neighbours": {"Ba1": "6 N (4 at 2.79 and 2 at 2.96 Å)", "Ba2": "6 N at 2.75 to 2.99 Å [BaN₆ octahedron, angles 74 to 102°]", "Ca": "6 N (4 at 2.59 and 2 at 2.66 Å) [CaN₆ octahedron, angles 78 to 102°]", "Pa": "6 N at 2.16 to 2.44 Å, 2 Ca at 3.62 Å and 4 Pa at 3.69 Å [PaN₆ octahedron, uneven bonds, angles 79 to 100°]", "N1": "2 Pa at 2.40 Å (100° apart), 1 Ca at 2.66 Å and 3 Ba (1 at 2.75 and 2 at 2.86 Å)", "N2": "3 Pa (1 at 2.33 and 2 at 2.44 Å) and 3 Ba (1 at 2.96 and 2 at 2.99 Å)", "N3": "1 Pa at 2.16 Å, 2 Ca at 2.59 Å and 3 Ba (2 at 2.79 and 1 at 2.97 Å)"}, "shortest_distances_of_other_pairs_Å": {"Ba–Ba": 3.56, "Ca–Ca": 3.69, "Ba–Ca": 3.71, "Ba–Pa": 3.71}, "lowest_mixture_of_other_formulas": [{"formula": "Ba2PaN3", "space_group": "Imm2", "share_of_atoms": 0.75, "formation_energy_eV_per_atom": -1.294, "structure_is_by_analogy": true}, {"formula": "Ca2PaN3", "space_group": "Fddd", "share_of_atoms": 0.25, "formation_energy_eV_per_atom": -1.677, "structure_is_by_analogy": true}], "energy_above_that_mixture_meV_per_atom": 27}, "notes_on_the_results": {"notes": ["With a gap as narrow as this crystal's, r²SCAN can put the wrong valley lowest, as it does in Ge.", "Through its 6 N, Ba1 shares edges with 6 Ba, 2 Ca and 4 Pa, and corners with 4 Ca and 2 Pa. Through its 6 N, Ba2 shares edges with 6 Ba, 2 Ca and 4 Pa, and corners with 1 Ca and 5 Pa. Through its 6 N, Ca shares edges with 6 Ba, 2 Ca and 4 Pa, and corners with 6 Ba. Through its 6 N, Pa shares edges with 6 Ba, 2 Ca and 4 Pa, and corners with 6 Ba.", "No moments survive from a start with parallel spins.", "The band gap is direct, at the zone-boundary point k = (1, 0, 0). Here k is in the reciprocal axes of the conventional cell.", "In r²SCAN, a gap as narrow as this crystal's is often half the real one, or less."]}, "run_times": {"relaxation_and_ground_state": ["The learned potential PET-MAD, first guess at the structure, which DFT may not use (12 atoms): 12 s on 4 vCPUs (AMD EPYC).", "r²SCAN single point, 6 runs (12 atoms): from 13 s (60 k-points) to 55 s (200 k-points) on 4 vCPUs (Intel Xeon), summing to 3.2 min.", "r²SCAN relaxation (12 atoms, 96 k-points, 7 steps): 11 s on 16 vCPUs (Intel Xeon).", "r²SCAN single point with band energies (12 atoms, 108 k-points, bands at 178 k-points): 14 s on 16 vCPUs (Intel Xeon).", "r²SCAN single point with band energies, 2 runs (12 atoms, 108 k-points): 36 s (bands at 11 k-points) and 40 s (bands at 25 k-points) on 4 vCPUs (Intel Xeon).", "r²SCAN+SOC single point with band energies, 2 runs (12 atoms, 60 k-points): 15 s (bands at 12 k-points) and 25 s (with a search for the band edges over many further k-points) on 16 vCPUs (Intel Xeon).", "Together these used 36 vCPU-minutes."]}}